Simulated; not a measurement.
{"formula": "GaMo4S8", "space_group": "F-43m", "property": "the gap and the moments in HISS, a hybrid with two range separations", "method": {"name": "a middle-range hybrid, starting from the crystal as relaxed in r²SCAN", "program": "dft", "run_in": "HISS", "in_general": "HISS has exact exchange only at middle range (Lucero et al., 2012). Spin–orbit coupling and zero-point motion are left out. Allowing for those, in our tests it usually beat HSE06 in main-group semiconductors above 1.5 eV (tetrahedral ones mostly within 0.3), copper and silver halides, and wide-gap ionic crystals, though there it stays too narrow. Narrower gaps were too wide, and transition-metal oxides' by up to 3 eV. The DFT code gives the levels and the moments, and our own scripts find the band edges among them.", "caveats": ["The authors of HISS fitted its three parameters partly to the band gaps of a small set of solids, and this crystal may have been among them."]}, "notes": ["The DFT code calculated the crystal as relaxed in r²SCAN, with no atom moved and in its magnetic order, in HISS, which has exact exchange only at middle range, on PBE: at most 36%, where two electrons are 0.8 Å apart, and none where they meet or are far apart."], "values": {"band_gap_by_HISS_in_eV": 1.18, "excess_of_the_least_direct_gap_over_the_band_gap_by_HISS_in_eV": 0.02}, "structure": {"cell": {"a": 9.79}, "sites": [["Ga", "4a", 0, 0, 0], ["Mo", "16e", 0.3984, 0.3984, 0.3984], ["S", "16e", 0.135, 0.135, 0.135], ["S", "16e", 0.6331, 0.6331, 0.6331]], "relaxed_in": "r²SCAN", "starting_structure": "a measured one from the Crystallography Open Database"}, "notes_on_the_results": {"notes": ["Band gap (HISS): 1.18 eV, indirect, from X to W. Both edges belong to the minority spin. The least direct gap within one spin is 1.20 eV, at X. r²SCAN's own gap is 0.21 eV, from X to Γ, and its least direct gap within one spin is 0.26 eV.", "Moments in HISS: Mo 0.08 to 0.31 (0.17 before) μB, with a net moment of 1.00 μB per formula unit."]}, "run_times": {"this_calculation": ["HISS single point with band energies, 2 runs (13 atoms, 3×3×3 k-mesh, spin-polarised): 2.0 min (bands at 5 k-points) and 6.9 min (bands at 7 k-points) on 16 vCPUs (AMD EPYC)."]}}